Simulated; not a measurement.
{"material": "amorphous Sc₀.₉Si₀.₁O₁.₅₅ on GaN", "family": "amorphous insulators on GaN and silicon carbide", "design": {"channel": "GaN", "host": "Sc", "guest": "Si", "share": 0.1, "nitrogen": 0}, "what": "one cell of amorphous Sc₀.₉Si₀.₁O₁.₅₅", "formula": "Sc38O65Si4", "method": "Quenched from the melt with the learned potential PET-MAD, which also gave the vibrations, and relaxed with its cell in r²SCAN (our DFT code). The gap with vibrations is from one snapshot, so its difference from the gap at rest is noisy. A gap is at Γ. It passes over one filled level for every 20 anions, and up to as many empty ones that are spread over fewer than ten atoms. Our DFT code is version 0.2.0, and VASP is version 6.6.1, in our patched build r10. PET-MAD gives forces in two ways, as the gradient of its energy and by a quicker direct prediction, which needn't agree with it. This cell was quenched with the gradient, and the glasses in the method's own check against measurements with the direct forces. The optical permittivity is from r²SCAN in VASP.", "check_against_measurements": {"summary": "Barriers for holes were compared with 18 photoemission values from three groups, mostly of simple oxides on GaN. A change of insulator within one group's values was 0.63 eV off, against 1.03 eV for predicting no change, but among the metal oxides alone it was hardly better than predicting no change. Barriers for electrons failed the same check (1.6 eV off, no better than no change), and oxynitrides, the interface's own dipole and the other properties are unchecked.", "properties": {"barrier for holes": {"bar": "missed, with an error in a change of 0.63 eV, where 0.5 was allowed and predicting no change gives 1.03", "least_change_taken_as_resolved": "0.65 eV"}}, "failed": {"barrier for electrons": "an error in a change of 1.63 eV, against a bar of 0.50 and 1.60 for predicting no change"}}, "known_limit": "Against 12 measured cases on GaN and SiC, ten of this method's conduction edges were within about 0.8 eV, as often high as low. MgO's was about 3 eV too low, and that of an oxide of Al and Ti 1.5 eV too high. So a change in the barrier for electrons between insulators was no better than predicting none.", "caveats": ["By our own rule, a cell is partly crystallised if its cations' strongest Bragg peak is over half a perfect crystal's. Glassy ones have 0.15 to 0.4 of it, and some lie between.", "The hybrid's gaps of these glasses can miss those of real films by about 2 eV either way. Silica's is 9.9 eV against a measured 8.9 (Afanas'ev and Stesmans, 2000), and MgO's barriers on GaN are 2.3 eV for holes and 0.1 for electrons, against a measured 1.2 and 2.8 (Supardan and colleagues, 2019)."], "quench_ps": 13.8, "partly_crystallised": false, "density_g_cm3": 3.488, "optical_permittivity_zz": 3.907, "gap_ev": {"r2scan": 4.387, "hse06": 5.484, "dielectric_dependent_pbe0": 6.292, "dielectric_dependent_pbe0_with_vibrations": 5.95}, "cations": {"Sc": {"anions_around": 5.789, "median_bond_angstrom": 2.106}, "Si": {"anions_around": 4.0, "median_bond_angstrom": 1.634}}, "largest_force_left_ev_angstrom": 0.031, "structure_from_learned_potential": {"lattice_angstrom": [[11.069, 0.0, 0.0], [0.0, 11.069, 0.0], [0.0, 0.0, 11.069]], "sites_fractional": [["Sc", 0.0689, 0.2759, 0.8035], ["Sc", 0.0021, 0.7943, 0.9188], ["Sc", 0.3691, 0.0503, 0.2365], ["Si", 0.2277, 0.6495, 0.4785], ["O", 0.3819, 0.7364, 0.7486], ["Sc", 0.0448, 0.5467, 0.7834], ["Si", 0.731, 0.3418, 0.1938], ["Sc", 0.8475, 0.524, 0.4054], ["O", 0.4138, 0.8832, 0.2792], ["O", 0.2285, 0.2525, 0.5276], ["O", 0.2796, 0.8944, 0.8755], ["Sc", 0.4282, 0.9168, 0.4765], ["O", 0.226, 0.7723, 0.1093], ["Sc", 0.2928, 0.7279, 0.9471], ["O", 0.0605, 0.9726, 0.951], ["O", 0.2278, 0.4321, 0.2379], ["O", 0.9188, 0.1647, 0.8769], ["O", 0.7993, 0.4667, 0.2343], ["O", 0.2993, 0.5282, 0.5156], ["Sc", 0.9628, 0.0218, 0.3671], ["O", 0.0163, 0.9632, 0.5476], ["Sc", 0.3273, 0.7352, 0.2551], ["O", 0.7766, 0.8343, 0.5831], ["O", 0.3884, 0.571, 0.9362], ["O", 0.9406, 0.6206, 0.9307], ["Sc", 0.9497, 0.7791, 0.587], ["Sc", 0.7288, 0.7888, 0.4043], ["Sc", 0.971, 0.0306, 0.744], ["O", 0.3017, 0.9407, 0.6244], ["Sc", 0.9945, 0.3143, 0.5204], ["Sc", 0.7023, 0.8672, 0.7576], ["O", 0.9451, 0.2167, 0.6635], ["O", 0.1336, 0.2179, 0.9731], ["O", 0.0248, 0.8514, 0.7446], ["O", 0.5627, 0.7891, 0.4601], ["O", 0.2616, 0.3934, 0.8183], ["Sc", 0.2216, 0.0653, 0.9098], ["O", 0.7748, 0.9803, 0.3821], ["O", 0.8088, 0.391, 0.5117], ["Sc", 0.0248, 0.7302, 0.2645], ["Sc", 0.7899, 0.2308, 0.7592], ["O", 0.724, 0.5519, 0.014], ["O", 0.909, 0.6248, 0.691], ["O", 0.353, 0.3577, 0.0464], ["Sc", 0.5016, 0.6196, 0.451], ["Sc", 0.0969, 0.9508, 0.1304], ["O", 0.0878, 0.4105, 0.6608], ["Sc", 0.659, 0.0713, 0.2628], ["O", 0.8193, 0.8213, 0.8927], ["O", 0.1533, 0.6826, 0.8504], ["Sc", 0.1716, 0.0753, 0.545], ["O", 0.5754, 0.9127, 0.8908], ["O", 0.1454, 0.1078, 0.743], ["O", 0.4939, 0.3956, 0.8507], ["O", 0.3074, 0.0536, 0.4185], ["Sc", 0.2154, 0.2633, 0.1304], ["Sc", 0.6195, 0.3764, 0.5373], ["O", 0.3422, 0.7407, 0.4558], ["O", 0.2437, 0.067, 0.1094], ["O", 0.7321, 0.2322, 0.2848], ["O", 0.0347, 0.1672, 0.4295], ["Si", 0.0835, 0.449, 0.2487], ["Si", 0.3631, 0.4263, 0.9186], ["Sc", 0.4947, 0.601, 0.7617], ["O", 0.9969, 0.4092, 0.8996], ["Sc", 0.4204, 0.4067, 0.2351], ["Sc", 0.6488, 0.5924, 0.1955], ["O", 0.6776, 0.5969, 0.3856], ["O", 0.3504, 0.2373, 0.2653], ["O", 0.7851, 0.0342, 0.7169], ["O", 0.4383, 0.2993, 0.6133], ["O", 0.9813, 0.0783, 0.1838], ["Sc", 0.6866, 0.0412, 0.5531], ["O", 0.0239, 0.5641, 0.1756], ["Sc", 0.2062, 0.8112, 0.7094], ["Sc", 0.4324, 0.9296, 0.7734], ["O", 0.5546, 0.9592, 0.6416], ["Sc", 0.5874, 0.0636, 0.9853], ["O", 0.733, 0.0193, 0.0921], ["Sc", 0.9159, 0.4853, 0.0459], ["O", 0.8012, 0.3132, 0.0648], ["O", 0.1733, 0.6515, 0.3427], ["O", 0.547, 0.5307, 0.6031], ["O", 0.5181, 0.0909, 0.1461], ["Sc", 0.5071, 0.2243, 0.7589], ["O", 0.6441, 0.2075, 0.8873], ["O", 0.0366, 0.3369, 0.159], ["Sc", 0.9551, 0.1921, 0.0498], ["O", 0.5962, 0.3918, 0.1501], ["O", 0.4614, 0.5985, 0.252], ["O", 0.0207, 0.4449, 0.3819], ["O", 0.9073, 0.7065, 0.4066], ["Sc", 0.6551, 0.3859, 0.9524], ["O", 0.1343, 0.6973, 0.5801], ["O", 0.6539, 0.2153, 0.63], ["Sc", 0.3964, 0.2183, 0.4449], ["O", 0.5048, 0.3772, 0.3946], ["O", 0.9571, 0.8138, 0.1088], ["Sc", 0.2718, 0.3893, 0.6266], ["O", 0.7478, 0.4178, 0.8046], ["O", 0.64, 0.6908, 0.7811], ["O", 0.4116, 0.1022, 0.8508], ["Sc", 0.783, 0.8519, 0.0702], ["O", 0.0821, 0.8947, 0.3058], ["O", 0.5446, 0.0794, 0.4186], ["Sc", 0.7864, 0.6022, 0.829], ["O", 0.706, 0.7609, 0.2056]]}, "structure_after_r2scan": {"lattice_angstrom": [[11.154, -0.025, 0.115], [-0.025, 11.237, -0.095], [0.115, -0.095, 10.868]], "sites_fractional": [["Sc", 0.0592, 0.2714, 0.801], ["Sc", 0.0005, 0.7929, 0.9146], ["Sc", 0.3654, 0.0499, 0.2321], ["Si", 0.2321, 0.6465, 0.475], ["O", 0.3847, 0.7386, 0.7527], ["Sc", 0.051, 0.5436, 0.784], ["Si", 0.7309, 0.3421, 0.1961], ["Sc", 0.8475, 0.5266, 0.4101], ["O", 0.4128, 0.8848, 0.2754], ["O", 0.2365, 0.2476, 0.5308], ["O", 0.2766, 0.8959, 0.876], ["Sc", 0.4284, 0.9167, 0.4734], ["O", 0.2241, 0.7744, 0.1141], ["Sc", 0.291, 0.732, 0.9467], ["O", 0.0581, 0.9715, 0.9484], ["O", 0.2258, 0.4286, 0.2405], ["O", 0.9157, 0.1645, 0.8784], ["O", 0.7995, 0.4659, 0.2363], ["O", 0.3008, 0.5262, 0.5088], ["Sc", 0.9593, 0.0234, 0.3719], ["O", 0.0107, 0.9678, 0.549], ["Sc", 0.3341, 0.734, 0.2525], ["O", 0.7817, 0.8205, 0.5871], ["O", 0.3922, 0.5801, 0.9472], ["O", 0.9366, 0.6201, 0.9259], ["Sc", 0.9537, 0.7718, 0.5843], ["Sc", 0.7324, 0.7882, 0.4054], ["Sc", 0.9667, 0.0249, 0.7398], ["O", 0.3024, 0.9386, 0.6226], ["Sc", 0.9876, 0.3155, 0.5192], ["Sc", 0.7009, 0.8628, 0.7576], ["O", 0.9377, 0.2168, 0.6614], ["O", 0.1321, 0.2189, 0.9699], ["O", 0.0288, 0.8499, 0.7397], ["O", 0.5641, 0.7917, 0.4534], ["O", 0.2664, 0.4181, 0.8167], ["Sc", 0.2163, 0.066, 0.9045], ["O", 0.7713, 0.9815, 0.387], ["O", 0.8043, 0.3924, 0.5119], ["Sc", 0.0339, 0.7298, 0.2592], ["Sc", 0.7852, 0.2247, 0.7615], ["O", 0.7252, 0.548, 0.0134], ["O", 0.9163, 0.6162, 0.6835], ["O", 0.352, 0.3623, 0.0452], ["Sc", 0.5043, 0.6237, 0.4523], ["Sc", 0.0942, 0.9526, 0.1298], ["O", 0.0885, 0.4028, 0.6597], ["Sc", 0.6583, 0.0732, 0.2664], ["O", 0.822, 0.8307, 0.8917], ["O", 0.1525, 0.6848, 0.8508], ["Sc", 0.1706, 0.0778, 0.542], ["O", 0.5711, 0.9158, 0.8901], ["O", 0.1373, 0.1068, 0.7383], ["O", 0.4961, 0.4037, 0.8534], ["O", 0.3093, 0.053, 0.4163], ["Sc", 0.2161, 0.2645, 0.1296], ["Sc", 0.6159, 0.3777, 0.5414], ["O", 0.3455, 0.7387, 0.4557], ["O", 0.2397, 0.069, 0.1066], ["O", 0.7308, 0.2333, 0.2862], ["O", 0.0379, 0.1688, 0.4298], ["Si", 0.0826, 0.4475, 0.2487], ["Si", 0.3656, 0.4383, 0.9218], ["Sc", 0.4966, 0.6055, 0.7679], ["O", 0.999, 0.4103, 0.9007], ["Sc", 0.4203, 0.4052, 0.2383], ["Sc", 0.6517, 0.591, 0.1963], ["O", 0.6799, 0.599, 0.3886], ["O", 0.3511, 0.2366, 0.2632], ["O", 0.7803, 0.0327, 0.7162], ["O", 0.4399, 0.3044, 0.6159], ["O", 0.9761, 0.0761, 0.1849], ["Sc", 0.6793, 0.0459, 0.5555], ["O", 0.0263, 0.5599, 0.1737], ["Sc", 0.2095, 0.8102, 0.7075], ["Sc", 0.4306, 0.9325, 0.7736], ["O", 0.5547, 0.9518, 0.6383], ["Sc", 0.5962, 0.062, 0.9883], ["O", 0.7336, 0.0169, 0.0962], ["Sc", 0.9131, 0.4865, 0.0453], ["O", 0.8019, 0.3133, 0.0638], ["O", 0.1793, 0.6528, 0.3379], ["O", 0.5444, 0.5335, 0.6054], ["O", 0.5197, 0.0904, 0.1486], ["Sc", 0.5021, 0.2292, 0.7639], ["O", 0.6373, 0.2096, 0.8916], ["O", 0.0368, 0.3332, 0.1625], ["Sc", 0.9547, 0.1928, 0.0542], ["O", 0.5978, 0.3902, 0.1523], ["O", 0.4653, 0.5962, 0.2543], ["O", 0.0185, 0.4479, 0.3847], ["O", 0.912, 0.7056, 0.4017], ["Sc", 0.654, 0.3859, 0.955], ["O", 0.1383, 0.693, 0.5798], ["O", 0.6492, 0.2151, 0.6326], ["Sc", 0.4001, 0.2159, 0.4452], ["O", 0.5067, 0.3733, 0.3947], ["O", 0.9606, 0.8118, 0.1069], ["Sc", 0.2731, 0.3913, 0.6244], ["O", 0.7493, 0.4113, 0.802], ["O", 0.6456, 0.6878, 0.7871], ["O", 0.4019, 0.1046, 0.8418], ["Sc", 0.7884, 0.8524, 0.0736], ["O", 0.0766, 0.8968, 0.3073], ["O", 0.5427, 0.0806, 0.422], ["Sc", 0.7883, 0.5908, 0.8198], ["O", 0.7103, 0.7571, 0.2052]]}, "run_times": ["r²SCAN and HSE06 on the channel's crystal in our DFT code (4 atoms): 11 s on 16 vCPUs (Intel Xeon).", "melt and quench of the insulator on the channel with PET-MAD, 10 runs (289 atoms): 643 to 1,403 s each on 16 vCPUs (AMD EPYC, Intel Xeon).", "r²SCAN relaxation of the stack in our DFT code, 10 runs (379 atoms): 439 to 1,582 s each on 16 vCPUs (AMD EPYC, Intel Xeon).", "melt, quench and vibrations of the glass with PET-MAD, on its energy's gradient, 6 runs (107 atoms): 3,267 to 3,553 s each on 4 vCPUs (AMD EPYC).", "r²SCAN relaxation of the glass in our DFT code, 6 runs (107 atoms): 120 to 359 s each on 16 vCPUs (AMD EPYC, Intel Xeon).", "levels of the glass in our DFT code, once with HSE06 and twice with dielectric-dependent PBE0, 6 runs (107 atoms): 250 to 1,252 s each on 16 vCPUs (AMD EPYC, Intel Xeon)."]}